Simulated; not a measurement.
{"formula": "SrScPuO6", "space_group": "P-31c", "property": "magnetic ground state among collinear orders", "method": {"name": "r²SCAN", "program": "dft", "known_error": "On compounds of Ce, Yb and the actinides in our tests, it told rightly whether a magnet has a net moment or is an antiferromagnet in 29 of 41, and gave moments to 30 of 43 that have no magnetic order."}, "notes": ["The moments are spins alone, and a site's is that within a sphere whose radius is about 0.4 of its atom's shortest bond.", "The values with spin–orbit coupling rest on a further run, with no atom moved and the spins started along c. All the others leave it out. A small change in an actinide's spin doesn't show that the coupling matters little.", "A partly filled 5f shell has several states in r²SCAN, and a calculation can end in one that is up to 0.1 eV per atom above the lowest, with another gap and another ranking of the magnetic orders.", "The moments on plutonium are the spins alone, without the orbital moment, which opposes the spin and is usually as large or larger. The real moments on plutonium, and their order, may be quite different, or they may vanish.", "r²SCAN puts the filled 5f levels of plutonium too high and the empty ones too low, so the real gap may be much wider than r²SCAN's, as it was by 1.5 to 2 eV in our tests of three dioxides.", "With spin–orbit coupling a gap in r²SCAN is usually too narrow, so it needn't be nearer the real one than the gap without."], "caution": "Some of these results are doubtful; see the notes after them.", "structure": {"cell": {"a": 5.512, "c": 10.403}, "sites": [["Sr", "2b", 0, 0, 0], ["Sc", "2c", "1/3", "2/3", 0.25], ["Pu", "2d", "2/3", "1/3", 0.25], ["O", "12i", 0.0152, 0.3773, 0.6462]], "relaxed_in": "r²SCAN", "starting_structure": "a calculated one from the Alexandria database"}, "values": {"magnetic_order": "ferromagnetic", "kind_of_order_is_decided_in_this_method": false, "net_moment_μB_per_formula_unit": 1.0, "magnetisation_T": 0.085, "site_moments_μB": {"Pu": 1.15, "O": -0.06}, "with_spin_orbit": {"sizes_of_spin_moments_μB": {"Pu": 1.06}, "net_spin_moment_μB_per_formula_unit": 0.96}, "without_it_on_the_same_k_points": {"sizes_of_spin_moments_μB": {"Pu": 1.15}, "net_spin_moment_μB_per_formula_unit": 1.0}, "list_of_orders": [{"order": "parallel spins", "energy_meV_per_magnetic_atom": 0}, {"order": "spins opposed in 2/3 of the Pu–Pu pairs at 5.51 Å and 1/3 at 6.10 Å", "energy_meV_per_magnetic_atom": 0.0}, {"order": "spins opposed in none of the Pu–Pu pairs at 5.51 Å and half at 6.10 Å", "energy_meV_per_magnetic_atom": 0.1}, {"order": "spins opposed in 2/3 of the Pu–Pu pairs at 5.51 Å and half at 6.10 Å", "energy_meV_per_magnetic_atom": 0.1}]}, "ground_state": {"method": "r²SCAN", "program": "dft", "energy_above_hull_meV_per_atom": 55}, "notes_on_the_results": {"notes": ["By their coarse meshes of k-points, the list's energies can be several meV off.", "The lowest orders that were compared lie within 1 meV per magnetic atom of each other, so in this method the crystal would order only below about 10 K, if at all, unless other pairs of spins couple more strongly.", "The magnetic order is undecided, since the lowest states are too close to rank with confidence. One of them has opposed spins and no net moment, and the values are for another.", "This is the lowest state found from seven collinear starts. The list's distances and energies, per Pu, are from rougher runs with fewer k-points, on the structure relaxed from parallel spins. The gap depends on the order: in r²SCAN and on the same k-points, another state, with opposed spins and no net moment, has a gap that is 0.08 eV wider. The list leaves out further states, from +0.1 up."]}}